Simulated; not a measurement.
{"formula": "Bi6TcO12", "space_group": "P-1", "property": "relaxed structure and formation energy", "method": {"name": "r²SCAN", "program": "dft", "known_error": "On oxides and halides in our tests, it missed measured formation enthalpies by 0.07 eV per atom and volumes by 1% on average. Its competing phases and elements may have used any of our builds. Put on one zero, their energies agreed within 0.13 meV per atom in nine of ten, but about one magnetic run in fifty ended in another state."}, "notes": ["A learned potential took the relaxation's first steps, and DFT finished it. No distortion of lower symmetry was looked for, except any that an order of spins or orbitals brings, so the crystal may be unstable against one.", "The values with spin–orbit coupling rest on a further run, with no atom moved and the spins started along c. All the others leave it out. In our tests on four compounds of Pb, formation energies lay 0.12 eV per atom below measured enthalpies on average without the coupling, and 0.03 below with it.", "The hull is built from a list of measured and predicted phases of these elements, in the same method. Most of those were relaxed by a learned potential and then loosely by DFT, which in a few left the potential's cell as it was.", "In our tests the cohesive energies of 22 transition metals missed by 0.4 eV per atom on average, and a compound carries its elements' errors in proportion.", "Without spin–orbit coupling, which lowers free atoms of Tl, Pb, Bi and Po, the cohesive energy is too high.", "The density takes Tc's mass number as 98.", "A label such as Bi1 counts that element's sites, in the structure's order.", "The formation energy is relative to rhombohedral Bi, hcp Tc and O₂ molecules.", "Our list of phases has no other structure of this formula, so none was compared.", "Technetium has no stable isotope, so this crystal is radioactive.", "Its gap is called direct or indirect in the zone of the magnetic cell, which is twice as large as the crystal's primitive cell and folds its bands.", "r²SCAN can choose the wrong magnetic order, or give one to a crystal that really has none."], "caution": "Some of these results are doubtful; see the notes after them.", "structure": {"cell": {"a": 6.68, "b": 6.777, "c": 6.781, "alpha": 97.48, "beta": 101.95, "gamma": 101.29}, "sites": [["Bi", "2i", 0.1564, 0.5881, 0.3007], ["Bi", "2i", 0.2843, 0.139, 0.5817], ["Bi", "2i", 0.4199, 0.7048, 0.8552], ["Tc", "1a", 0, 0, 0], ["O", "2i", 0.0055, 0.7322, 0.9297], ["O", "2i", 0.0719, 0.9692, 0.2925], ["O", "2i", 0.1633, 0.4017, 0.5335], ["O", "2i", 0.299, 0.074, 0.991], ["O", "2i", 0.4278, 0.5456, 0.1791], ["O", "2i", 0.4356, 0.791, 0.5538]], "relaxed_in": "r²SCAN", "before_relaxation": {"source": "a calculated one from the Alexandria database", "space_group": "R-3", "cell": {"a": 10.336, "c": 9.461}, "sites": [["Bi", "18f", 0.0471, 0.2473, 0.6558], ["Tc", "3a", 0, 0, 0], ["O", "18f", 0.0402, 0.1751, 0.8869], ["O", "18f", 0.0399, 0.2101, 0.3924]]}}, "values": {"formation_energy_eV_per_atom": -1.334, "energy_above_hull_meV_per_atom": 37, "cohesive_energy_eV_per_atom": 4.18, "band_gap_eV": 0.55, "gap_is_direct": false, "least_direct_gap_eV": 0.58, "density_g_per_cm3": 8.85, "volume_Å3_per_atom": 15.25, "magnetic_order": "antiferromagnetic", "kind_of_order_is_decided_in_this_method": true, "net_moment_μB_per_formula_unit": 0.0, "formation_energy_with_spin_orbit_eV_per_atom": -1.19, "band_gap_with_spin_orbit_eV": 0.51, "dimensions_of_bonding": 3, "is_polar": false, "nearest_neighbours_Å": {"Tc–O": 1.82, "Bi–O": 2.13}, "neighbours": {"Bi1": "7 O at 2.14 to 2.88 Å", "Bi2 and Bi3": "7 O (3 at 2.13 to 2.25 and 4 at 2.57 to 2.95 Å)", "Tc": "6 O (2 at 1.82, 2 at 1.98 and 2 at 1.99 Å) [TcO₆ octahedron]", "O1 and O2": "1 Tc at 1.82 to 1.99 Å and 3 Bi (1 at 2.19 to 2.41 and 2 at 2.69 to 2.95 Å)", "O3": "4 Bi (2 at 2.13 to 2.14 and 2 at 2.62 to 2.80 Å, the nearest two 134° apart)", "O4": "1 Tc at 1.98 Å and 3 Bi (1 at 2.13, 1 at 2.85 and 1 at 2.87 Å)", "O5": "4 Bi (2 at 2.15 to 2.19 and 2 at 2.57 to 2.66 Å, the nearest two 134° apart)", "O6": "4 Bi (3 at 2.21 to 2.32 and 1 at 2.74 Å)"}, "shortest_distances_of_other_pairs_Å": {"Bi–Bi": 3.7, "Bi–Tc": 3.84}, "lowest_mixture_of_other_formulas": [{"formula": "Bi2O3", "space_group": "P2_1/c", "share_of_atoms": 0.482, "formation_energy_eV_per_atom": -1.284, "structure_is_from": "the Materials Project"}, {"formula": "Bi3TcO8", "space_group": "P2_13", "share_of_atoms": 0.421, "formation_energy_eV_per_atom": -1.439, "structure_is_from": "the Materials Project"}, {"formula": "Bi2Tc2O7", "space_group": "Fd-3m", "share_of_atoms": 0.097, "formation_energy_eV_per_atom": -1.516, "structure_is_by_analogy": true}], "energy_above_that_mixture_meV_per_atom": 37}, "notes_on_the_results": {"notes": ["The crystal's relaxation began in space group R-3 with 19 atoms in the primitive cell, and didn't keep that symmetry.", "Through its 7 O, each Bi shares edges with 8 Bi and 1 Tc, and corners with 2 Bi and 1 Tc. Through its 6 O, Tc shares edges with 6 Bi, and corners with 6 Bi.", "The strongest bonds, judged by their lengths, form a three-dimensional network, which would be layers without the Bi–O bonds of 2.62 Å or more.", "Against the structure on which the magnetic orders were first compared, the lowest one's relaxation strains the crystal by up to 3.7% and shifts atoms by up to 0.20 Å.", "Spin–orbit coupling changes the gap by at most a third, and on average narrows the direct gaps by under a third of the least one, so the bands are taken not to be inverted by it. Its band edges weren't searched for again with spin–orbit coupling, so its gap with that may be too wide.", "Without a U, the gap in r²SCAN of a compound with moments on an open d shell can be several times too narrow."]}, "run_times": {"relaxation_and_ground_state": ["The learned potential PET-MAD, first guess at the structure, which DFT may not use (19 atoms): 9 s on 4 vCPUs (Intel Xeon).", "r²SCAN single point, 3 runs (19 atoms): from 14 s (80 k-points, light settings) to 24 s (54 k-points, spin-polarised, light settings) on 4 vCPUs (Intel Xeon), summing to 57 s.", "r²SCAN single point, 10 runs (spin-polarised, light settings): from 8 s (19 atoms, 80 k-points) to 95 s (76 atoms, 32 k-points) on 16 vCPUs (Intel Xeon), summing to 4.6 min.", "r²SCAN relaxation, 7 runs (spin-polarised): from 33 s (19 atoms, 162 k-points, 8 steps) to 14 min (38 atoms, 216 k-points, 13 steps) on 16 vCPUs (Intel Xeon), summing to 28 min.", "r²SCAN single point with band energies, 3 runs (38 atoms, spin-polarised): from 32 s (24 k-points, bands at 15 k-points) to 6.0 min (216 k-points, bands at 158 k-points) on 16 vCPUs (Intel Xeon), summing to 11 min.", "r²SCAN+SOC single point with band energies (38 atoms, 24 k-points, bands at 15 k-points): 2.9 min on 16 vCPUs (Intel Xeon).", "Together these used 13 vCPU-hours."]}}